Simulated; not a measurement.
{"formula": "TlMnInI4", "space_group": "P2_1/m", "property": "Bader charges", "method": {"name": "r²SCAN+U+rVV10 (U = 1.7 eV on Mn), with Bader's analysis of the density", "program": "our DFT code", "known_error": "In our tests on over 100 crystals, our DFT code's and VASP's mean charges of an element differed by 0.01 e in the median, and by about 0.3 e at most, in perchlorates, where our DFT code's match a calculation with all the electrons."}, "notes": ["A Bader charge is not an oxidation state: in a salt it's usually smaller, and in an alloy it also counts how the atoms share the space.", "Our own script averages the atoms' charges, and gives any maximum of the density on a bond between two like atoms of a non-metal or metalloid to those atoms.", "The values leave out spin–orbit coupling.", "The remaining notes are on the crystal's structure and ground state.", "In our tests on five chlorides and bromides, the gap in r²SCAN with a U was up to 1.5 eV too narrow.", "With spin–orbit coupling a gap in r²SCAN+U+rVV10 is usually too narrow, so it needn't be nearer the real one than the gap without.", "r²SCAN+U+rVV10 can choose the wrong magnetic order, or give one to a crystal that really has none."], "values": {"mean_charges_e": {"Tl": 0.62, "Mn": 1.14, "In": 0.68, "I": -0.61}, "mean_basin_volumes_Å3": {"Tl": 33.0, "Mn": 15.9, "In": 31.9, "I": 48.9}}, "structure": {"cell": {"a": 7.826, "b": 7.954, "c": 9.307, "beta": 107.4}, "sites": [["Tl", "2e", 0.2322, 0.25, 0.0575], ["Mn", "2e", 0.771, 0.25, 0.1959], ["In", "2e", 0.2359, 0.25, 0.5588], ["I", "2e", 0.5772, 0.25, 0.3913], ["I", "2e", 0.5848, 0.25, 0.9008], ["I", "4f", -0.0111, 0.0073, 0.7392]], "relaxed_in": "r²SCAN+U+rVV10 (U = 1.7 eV on Mn)", "starting_structure": "a calculated one from the Alexandria database"}, "ground_state": {"method": "r²SCAN+U+rVV10", "program": "our DFT code", "energy_above_hull_meV_per_atom": 45, "magnetic_order": "antiferromagnetic"}, "run_times": {"this_property": ["Our DFT code, r²SCAN+U+rVV10 single point with Bader charges (14 atoms, 72 k-points, spin-polarised): 2.9 min on 16 vCPUs (Intel Xeon)."]}}